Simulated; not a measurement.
{"formula": "CsAgIn2Cl8", "space_group": "R-3", "property": "relaxed structure and formation energy", "method": {"name": "r²SCAN+rVV10", "program": "dft"}, "notes": ["A learned potential took the relaxation's first steps, and DFT finished it. No distortion of lower symmetry was looked for, except any that an order of spins or orbitals brings, so the crystal may be unstable against one.", "The hull is built from a list of measured and predicted phases of these elements, in the same method. Most of those were relaxed by a learned potential and then loosely by DFT, which in a few left the potential's cell as it was.", "In our tests the cohesive energies of 22 transition metals missed by 0.4 eV per atom on average, and a compound carries its elements' errors in proportion.", "A label such as Cl1 counts that element's sites, in the structure's order.", "The formation energy is relative to bcc Cs, fcc Ag, fcc In and Cl₂ molecules.", "Our list of phases has no other structure of this formula, so none was compared.", "r²SCAN+rVV10 puts Cu's and Ag's filled d levels too high, so such a compound's gap is typically 1 to 2 eV too narrow, and can close."], "structure": {"cell": {"a": 6.581, "c": 27.457}, "sites": [["Cs", "3a", 0, 0, 0], ["Ag", "3b", 0, 0, 0.5], ["In", "6c", 0, 0, 0.2466], ["Cl", "6c", 0, 0, 0.3333], ["Cl", "18f", 0.0035, 0.3133, 0.1107]], "relaxed_in": "r²SCAN+rVV10", "before_relaxation": {"source": "a calculated one from the Alexandria database", "space_group": "R-3", "cell": {"a": 6.787, "c": 29.422}, "sites": [["Cs", "3a", 0, 0, 0], ["Ag", "3b", 0, 0, 0.5], ["In", "6c", 0, 0, 0.2443], ["Cl", "6c", 0, 0, 0.3259], ["Cl", "18f", 0.0028, 0.3254, 0.1114]]}}, "values": {"formation_energy_eV_per_atom": -1.463, "energy_above_hull_meV_per_atom": 54, "cohesive_energy_eV_per_atom": 3.11, "band_gap_eV": 2.8, "gap_is_direct": false, "least_direct_gap_eV": 2.83, "density_g_per_cm3": 3.65, "volume_Å3_per_atom": 28.61, "magnetic_order": "none", "dimensions_of_bonding": 3, "is_polar": false, "nearest_neighbours_Å": {"In–Cl": 2.38, "Ag–Cl": 2.73, "Cs–Cl": 3.67}, "neighbours": {"Cs": "12 Cl (6 at 3.67 and 6 at 3.80 Å) [CsCl₁₂ cuboctahedron]", "Ag": "6 Cl at 2.73 Å [AgCl₆ octahedron]", "In": "4 Cl at 2.38 Å [InCl₄ tetrahedron, angles 106 to 113°]", "Cl1": "1 In at 2.38 Å and 3 Cs at 3.80 Å", "Cl2": "1 In at 2.38 Å, 1 Ag at 2.73 Å (In–Cl–Ag 118°) and 1 Cs at 3.67 Å"}, "lowest_mixture_of_other_formulas": [{"formula": "InCl3", "space_group": "C2/m", "share_of_atoms": 0.444, "formation_energy_eV_per_atom": -1.461, "structure_is_by_analogy": true}, {"formula": "Cs3In2Cl9", "space_group": "R-3c", "share_of_atoms": 0.389, "formation_energy_eV_per_atom": -1.942, "structure_is_from": "the Materials Project"}, {"formula": "AgCl", "space_group": "Fm-3m", "share_of_atoms": 0.167, "formation_energy_eV_per_atom": -0.673, "structure_is_from": "the Materials Project"}], "energy_above_that_mixture_meV_per_atom": 54}, "notes_on_the_results": {"notes": ["Through its 6 Cl, Ag shares corners with 6 In. Through its 4 Cl, In shares corners with 3 Ag. That count leaves out Cs.", "No moments survive from a start with parallel spins.", "The band gap is indirect, from the zone-boundary point k = (0, 0, 1.5) to Γ. The least direct gap lies at Γ. Here k is in the reciprocal axes of the conventional cell."], "on_the_method": {"known_error": "On compounds with a large volume per atom in our tests, it missed measured formation enthalpies by 0.06 eV per atom and volumes by 1.7% on average. Its competing phases and elements may have used any of our builds. Put on one zero, their energies agreed within 0.13 meV per atom in nine of ten, but about one magnetic run in fifty ended in another state."}}, "run_times": {"relaxation_and_ground_state": ["The learned potential PET-MAD, first guess at the structure, which DFT may not use (12 atoms): 19 s on 4 vCPUs (AMD EPYC).", "r²SCAN+rVV10 single point (12 atoms, 32 k-points, spin-polarised): 18 s on 4 vCPUs (Intel Xeon).", "r²SCAN+rVV10 single point (12 atoms, 196 k-points): 11 s on 16 vCPUs (Intel Xeon).", "r²SCAN+rVV10 relaxation (12 atoms, 32 k-points, 6 steps): 15 s on 16 vCPUs (Intel Xeon).", "r²SCAN+rVV10 single point with band energies (12 atoms, 32 k-points, bands at 50 k-points): 13 s on 16 vCPUs (Intel Xeon).", "r²SCAN+rVV10 single point with band energies (12 atoms, 32 k-points, bands at 28 k-points): 23 s on 4 vCPUs (Intel Xeon).", "Together these used 14 vCPU-minutes."]}}